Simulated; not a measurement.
{"formula": "Ca10(AsO4)6S", "space_group": "P-3", "property": "electric field gradients and quadrupole couplings", "method": {"name": "r²SCAN", "program": "dft", "known_error": "In our tests on 74 crystals, 83 quadrupole couplings of various elements lay typically 10% from the measured ones, and within 25% four times in five, though small ones can be far off."}, "notes": ["The gradients are for atoms at rest. Vzz is the tensor's principal value of largest size. A coupling is the size of eQVzz/h, for the isotope's tabulated quadrupole moment Q (Stone, IAEA, INDC(NDS)-0833, 2021). A site's number counts its element's sites in the structure's order.", "The remaining notes are on the crystal's structure and ground state.", "The gap in r²SCAN is typically 20 to 30% too narrow, by our tests."], "values": {"sites": {"Ca1": {"Vzz_1e21_V_per_m2": 1.73, "asymmetry": 0.0, "isotope": "43Ca", "quadrupole_coupling_size_MHz": 1.7, "highest_NQR_line_MHz": 0.365}, "Ca2": {"Vzz_1e21_V_per_m2": -2.55, "asymmetry": 0.0, "isotope": "43Ca", "quadrupole_coupling_size_MHz": 2.52, "highest_NQR_line_MHz": 0.54}, "Ca3": {"Vzz_1e21_V_per_m2": -3.81, "asymmetry": 0.39, "isotope": "43Ca", "quadrupole_coupling_size_MHz": 3.76, "highest_NQR_line_MHz": 0.794}, "As": {"Vzz_1e21_V_per_m2": -2.33, "asymmetry": 0.42, "Vzz_axis": "at 36° to its shortest bond (to O)", "isotope": "75As", "quadrupole_coupling_size_MHz": 17.6, "highest_NQR_line_MHz": 9.03}, "O1": {"Vzz_1e21_V_per_m2": 11.9, "asymmetry": 0.23, "isotope": "17O", "quadrupole_coupling_size_MHz": 7.39, "highest_NQR_line_MHz": 2.19}, "O2": {"Vzz_1e21_V_per_m2": 11.7, "asymmetry": 0.09, "isotope": "17O", "quadrupole_coupling_size_MHz": 7.23, "highest_NQR_line_MHz": 2.16}, "O3": {"Vzz_1e21_V_per_m2": 11.7, "asymmetry": 0.14, "isotope": "17O", "quadrupole_coupling_size_MHz": 7.25, "highest_NQR_line_MHz": 2.17}, "O4": {"Vzz_1e21_V_per_m2": 12.2, "asymmetry": 0.13, "isotope": "17O", "quadrupole_coupling_size_MHz": 7.53, "highest_NQR_line_MHz": 2.25}, "S": {"Vzz_1e21_V_per_m2": 3.2, "asymmetry": 0.0, "isotope": "33S", "quadrupole_coupling_size_MHz": 5.38, "highest_NQR_line_MHz": 2.69}}}, "structure": {"cell": {"a": 9.72, "c": 6.968}, "sites": [["Ca", "2d", "1/3", "2/3", 0.0007], ["Ca", "2d", "1/3", "2/3", 0.5165], ["Ca", "6g", 0.017, 0.2576, 0.7466], ["As", "6g", 0.0246, 0.3986, 0.2511], ["O", "6g", 0.0695, 0.2911, 0.4031], ["O", "6g", 0.1019, 0.3989, 0.0352], ["O", "6g", 0.1154, 0.5936, 0.3126], ["O", "6g", 0.1751, 0.689, 0.7493], ["S", "1a", 0, 0, 0]], "relaxed_in": "r²SCAN", "starting_structure": "a guess, made by putting other elements into another crystal's structure, and relaxing or resizing it with learned potentials"}, "ground_state": {"method": "r²SCAN", "program": "dft", "energy_above_hull_meV_per_atom": 0, "magnetic_order": "none"}, "notes_on_the_results": {"notes": ["By Löwdin's projections, As's p orbital along the axis of Vzz holds 0.67 electrons, and the two across it 0.68 each on average. These counts move charge from anions to cations, so they compare only between sites with like neighbours, and to about 0.03 electron. In our tests an imbalance of under 0.2 electron followed the gradient poorly."]}, "run_times": {"this_property": ["r²SCAN single point with electric field gradients (41 atoms, 72 k-points): 13 s on 16 vCPUs (AMD EPYC).", "r²SCAN single point (41 atoms, 72 k-points): 22 s on 16 vCPUs (AMD EPYC).", "Together these used 9.3 vCPU-minutes."]}}